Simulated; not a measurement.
{"formula": "VNi2Ru", "space_group": "P4/mmm", "property": "magnetic moments under pressure", "method": {"name": "r²SCAN, from cells of slightly less and more volume with the shape and atoms relaxed, at 0 K", "program": "dft", "known_error": "In our tests of r²SCAN on three strongly magnetic metals, the net moment's fall with pressure was within 12% of the measured one in two of them, but three times too small in YFe₂, and in 29 crystals whose d ln m/d ln V was 1 or more, another meta-GGA found no magnetic order in half, and typically differed by a factor of two in the rest."}, "caution": "The crystal's structure or ground state is in some doubt; see the notes after the results.", "structure": {"cell": {"a": 3.521, "c": 3.797}, "sites": [["V", "1a", 0, 0, 0], ["Ni", "2e", 0, 0.5, 0.5], ["Ru", "1c", 0.5, 0.5, 0]], "relaxed_in": "r²SCAN", "starting_structure": "a calculated one from the Alexandria database"}, "values": {"log_moment_slope_with_log_volume": 5.38, "hydrostatic_bulk_modulus_GPa": 248}, "ground_state": {"method": "r²SCAN", "program": "dft", "energy_above_hull_meV_per_atom": 4, "magnetic_order": "ferrimagnetic"}, "notes_on_the_results": {"notes": ["With 2% less and more volume (steps of 0.02 in ln V), and the shape and atoms relaxed, in the same magnetic order, the pressure changes by +5.23 and −4.70 GPa, which is a bulk modulus of 248 GPa. Each 1% of volume changes a by 0.32% and c by 0.37%.", "The integral of the spin density's size, which is 0.40 μB per atom, changes by −9.19% when squeezed and by +12.31% when stretched, so d ln m/d ln V is 5.38. The net moment changes by −0.011 and +0.011 μB per formula unit.", "The remaining notes are on the crystal's structure and ground state.", "DFT often gives a metal weak moments that the real one lacks, so this one's may not be real."]}, "run_times": {"this_property": ["r²SCAN relaxation in a fixed cell, 5 runs (4 atoms, 4,400 k-points, spin-polarised, 1 step): 9 to 17 s each on 16 vCPUs, summing to 66 s."]}}